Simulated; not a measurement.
{"formula": "IrAs2", "space_group": "P2_1/c", "property": "the gap's shift by zero-point motion and by warming, and its slope", "method": {"name": "the gap with temperature, starting from the crystal as relaxed in r²SCAN", "program": "VASP 6.6.1; our DFT code; the learned potential PET-OMAD; the learned potential PET-MAD", "settings": {"functional": "r2SCAN"}, "run_in": "r²SCAN", "by_quantity": ["band gap: r²SCAN's gap plus its shift to 300 K, by r²SCAN's harmonic phonons, and in part a learned potential's expansion of a structure that it relaxed and DFT didn't", "slope of the gap with temperature, zero-point shift of the gap: r²SCAN's harmonic phonons, and in part a learned potential's expansion of a structure that it relaxed and DFT didn't"], "in_general": "Second-order perturbation theory (Allen, Heine and Cardona, non-adiabatic) shifts the ground state's band edges by PBEsol's or r²SCAN's harmonic phonons, corrected for long polar waves. Thermal expansion comes from a learned potential, which relaxes the crystal itself, and its effect from the ground state's method. Anharmonicity, spin–orbit coupling and excitons are omitted. PBE's zero-point shifts mostly lie within 25% of measured ones (Miglio and others, 2020), and slopes are usually too gentle. A run that names no functional takes r²SCAN where the tool allows that for the crystal, and otherwise PBEsol. In our tests on 15 crystals, r²SCAN's zero-point shifts were 40% over measured ones at the median. PBEsol's shifts are ABINIT's or Quantum ESPRESSO 7.5's, with our own pseudopotentials. r²SCAN's are VASP's, from displaced supercells. Our scripts join the sums and work out α, the expansion, supercells' force constants and, outside ABINIT, the longest waves."}, "structure": {"cell": {"a": 6.09, "b": 6.097, "c": 6.189, "beta": 112.89}, "sites": [["Ir", "4e", 0.2275, 0.0004, 0.2085], ["As", "4e", 0.1616, 0.1291, 0.8161], ["As", "4e", 0.3456, 0.6256, 0.1265]], "relaxed_in": "r²SCAN", "starting_structure": "a measured one from the Crystallography Open Database"}, "values": {"zero-point_shift_of_the_gap_with_r²SCAN's_phonons_in_meV": -62, "shift_of_the_gap_at_300_K_from_the_static_crystal's_with_r²SCAN's_phonons_in_meV": -145, "change_of_the_gap_with_temperature_near_300_K_with_r²SCAN's_phonons_in_meV/K": -0.408, "change_of_the_gap_with_temperature_near_300_K_at_a_fixed_lattice_with_r²SCAN's_phonons_in_meV/K": -0.408, "zero-point_shift_of_the_gap_at_a_fixed_lattice_with_r²SCAN's_phonons_in_meV": -62, "shift_of_the_gap_at_300_K_at_a_fixed_lattice_with_r²SCAN's_phonons_in_meV": -146, "band_gap_at_300_K_with_r²SCAN's_phonons_in_eV": 0.76, "Fröhlich_coupling_α_of_the_more_strongly_coupled_carrier_with_r²SCAN's_phonons": 0.3}, "notes_on_the_results": {"notes": ["The gap with temperature, by the non-adiabatic theory of Allen, Heine and Cardona in VASP, with r²SCAN's electrons and harmonic phonons in the ground state's own cell. Between the ground state's band edges this calculation has a gap of 0.89 eV.", "At a fixed lattice, zero-point motion moves the valence edge (at the zone-boundary point k = (0.5, 0, 0)) by +27 meV and the conduction edge (at Γ) by −35, and so the gap by −62. At 300 K these are +58, −88 and −146 meV.", "For comparison, the long-range field of polar phonons alone would bind a hole by 7 meV (α = 0.23, with ⟨√m⟩² = 0.56 electron masses), and an electron by 10 meV (α = 0.34, with ⟨√m⟩² = 1.2 electron masses). That is Fröhlich's αħω, with ε∞ = 18.2, ε₀ = 24.5 and a mean polar phonon of 30 meV. The Born charges and ε∞ are by perturbation theory in our DFT code, with r²SCAN.", "The phonons' mean energy is 25 meV. The atoms' root mean square displacements along one axis at 0 and 300 K are, in pm: As 3.4 and 5.7; Ir 2.5 and 4.9.", "The thermal expansion is by the quasi-harmonic approximation to first order, in the learned potential PET-OMAD, on a structure that the potential relaxed and DFT didn't. Put on the ground state's own cell, it changes the volume by +0.31% at 0 K and +0.67% at 300 K, by which temperature it has changed a by +0.31%, b by +0.15% and c by +0.27%. In r²SCAN that moves the gap by +1 and +1 meV, with a slope of 0.000 meV/K near 300 K. A second learned potential, PET-MAD, gives its own expansion, likewise of a structure that it relaxed, by which the gap in r²SCAN moves by −2 and −6 meV, with a slope of −0.017 meV/K. Such potentials' expansions are typically 10 to 20% off measurement, and they often err on which axis expands more.", "In all, the gap lies −62 meV from the static crystal's at 0 K, and −145 meV at 300 K. Near 300 K it changes by −0.408 meV/K: −0.408 by vibrations and 0.000 by expansion. With r²SCAN's static gap of 0.91 eV, that leaves 0.76 eV at 300 K.", "The phonons were calculated in one supercell, of 96 atoms and with one wave vector for its electrons, and interpolated to a mesh of 12×12×12, with a correction for longer polar waves. Halving that mesh moves the shifts at 0 and 300 K by 4 and 1 meV, and the slope by 0.02 meV/K. Spin–orbit coupling is left out, which with Ir can change an edge and its shift."], "on_the_method": {"caveats": ["A second learned potential, PET-MAD, gives its own expansion, likewise of a structure that it relaxed, by which the gap in r²SCAN moves by −2 and −6 meV, with a slope of −0.017 meV/K. Such potentials' expansions are typically 10 to 20% off measurement, and they often err on which axis expands more."]}}, "run_times": {"this_calculation": ["Our DFT code, r²SCAN single point, 8 runs (12 atoms): from 11 s (5×5×5 k-mesh) to 21 s (180 k-points) on 4 vCPUs (Intel Xeon), summing to 2.4 min.", "Our DFT code, r²SCAN DFPT permittivity and Born charges with their ground state (12 atoms, 5×5×5 k-mesh, 8×8×8 k-mesh for the density and further k-points of its own for the field's response): 3.7 min on 16 vCPUs (AMD EPYC).", "The learned potential PET-OMAD, relaxation, and quasi-harmonic phonons in supercells (12-atom unit cell): 2.0 min on 4 vCPUs (AMD EPYC).", "Our DFT code, r²SCAN single point with band energies, 9 runs (12 atoms, 5×5×5 k-mesh): from 8 s (bands at 44 k-points) to 12 s (bands at 55 k-points) on 16 vCPUs (Intel Xeon), summing to 88 s.", "Our DFT code, r²SCAN single point with band energies, 2 runs (12 atoms, 5×5×5 k-mesh): 13 s (bands at 1 k-point) and 29 s (bands at 28 k-points) on 4 vCPUs (Intel Xeon).", "The learned potential PET-MAD, relaxation, and quasi-harmonic phonons in supercells (12-atom unit cell): 2.5 min on 4 vCPUs (AMD EPYC)."]}}